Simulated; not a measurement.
{"formula": "CdSnF6", "space_group": "R-3", "property": "point defect", "of": {"defect": "Sb on Sn's site"}, "method": {"name": "r²SCAN supercell at one k-point, searched from several starting structures in PBEsol, relaxed in VASP, given its energies by single points in our DFT code, corrected for its size, and set against HSE06's band edges", "program": "VASP 6.6.1 for the supercells' structures, with our DFT code for their energies, our DFT code for the band edges and the permittivity, and pydefect 0.10.1 for the correction", "known_error": "Twenty donors' levels were 0.15 eV from measured ones on average, but the seven deeper than 0.1 eV were 0.4 off and the worst 1.4; formation energies were 0.5 eV off for Schottky and Frenkel pairs, nearly all in halides, and a like calculation of neutral oxygen vacancies was 0.8 eV off. All those tests but the oxygen vacancies' had VASP's energies for the supercells, and not our DFT code's. The cells weren't relaxed again in our DFT code, which would usually change the energies only slightly. A capture's relaxation and emission peak are more sensitive to that."}, "notes": ["Charges from +1 to −1 were calculated, in a supercell of 48 atoms whose images lie 9.5 Å apart. There, at one mean-value k-point, away from Γ, VASP relaxed ten defect structures with PBEsol, and then, with r²SCAN, the best at each charge that the defect held. A relaxation stops, often at its first step in the second functional, once it is predicted to gain under 4 meV more in the first or 8 meV in the second, and that gain is counted. One that runs out of steps may have up to 50 meV left. The size correction (after Kumagai and Oba) uses a static permittivity of 5.4 to 6.0 by axis.", "The remaining notes are on the crystal's structure and ground state.", "The gap of a halide in r²SCAN is typically 25 to 35% too narrow, by our tests."], "caution": "Some of these results are doubtful; see the notes after them.", "values": {"host_band_gap_eV": 6.25, "stable_charges": [1, 0, -1], "transition_levels": [{"charges": "+1/0", "above_valence_band_eV": 5.24, "below_conduction_band_eV": 1.01}, {"charges": "0/-1", "above_valence_band_eV": 5.28, "below_conduction_band_eV": 0.98}], "formation_energy_with_fermi_level_at_valence_band_top_eV": {"+1": -4.18, "0": 1.06, "-1": 6.33}, "formation_energy_with_fermi_level_in_mid_gap_eV": -1.06, "growth_for_these_energies": {"favours_the_defect": "most", "chemical_potentials_from_elements_at_0_K_eV": {"Sb": -2.55, "Sn": -3.81}, "in_equilibrium_with": ["solid CdF₂ from the Materials Project", "solid Sb₂F₇ from the Materials Project", "solid CdSb₂F₁₂ (structure by analogy)"]}, "unpaired_electrons": {"+1": 0, "0": 1, "-1": 0}, "capture_of_a_carrier": {"charge_before": 0, "captures": "hole", "zero_phonon_line_eV": 5.24, "relaxation_energy_eV": 1.74, "mean_phonon_energy_meV": 63, "huang_rhys_factor": 27.7, "classical_barrier_to_nonradiative_capture_eV": 1.77, "emission_peak_if_radiative_eV": 3.5, "emission_width_at_300_K_eV": 0.85}}, "structure": {"cell": {"a": 5.287, "c": 14.849}, "sites": [["Cd", "3a", 0, 0, 0], ["Sn", "3b", 0, 0, 0.5], ["F", "18f", 0.0158, 0.3109, 0.5775]], "relaxed_in": "r²SCAN", "starting_structure": "a calculated one from the Materials Project"}, "ground_state": {"method": "r²SCAN", "program": "our DFT code", "energy_above_hull_meV_per_atom": 0, "magnetic_order": "none"}, "notes_on_the_results": {"notes": ["Aligned by the mean electrostatic potential, HSE06's valence-band top lies 1.00 eV below r²SCAN's, and its conduction-band bottom 0.38 eV above r²SCAN's, whose gap is 4.87 eV with the supercell's settings. These values leave out spin–orbit coupling, which hardly changes the ground state's gap. Unless it is said below, a deep level stays put while those edges move, so its depth changes by that edge's shift.", "The formation energies and levels are from single points in our DFT code with r²SCAN, at the same k-point, on the structures that VASP relaxed: the perfect cell's and the defect's at charges of +1, 0 and −1. The elements' energies are our DFT code's too, as the chemical potentials are. The structures, the spins, the orbitals that decide which states count and the relaxation that follows a capture are VASP's. So are r²SCAN's own gap and band edges above, and the energy by which the perfect crystal traps a carrier, which therefore compares only roughly with the energies here.", "At a charge of +1, it has 6 F at 1.89 Å, where Sn had 6 F at 1.97 Å. At a charge of 0, with one unpaired electron and 35% of the atoms' spin on one Sb, it has 6 F at 2.02 Å, where Sn had 6 F at 1.97 Å. At a charge of −1, it has 6 F at 2.12 to 2.19 Å, where Sn had 6 F at 1.97 Å.", "At a charge of 0 the defect can capture a hole from the valence-band top, which frees 5.24 eV. The atoms then move, by 2.5 amu^½ Å in mass-weighted distance, and give 1.74 eV to phonons, so the emission peaks at 3.50 eV. Of that relaxation, 0.56 eV is the correction for the cell's size, mostly for the ions' polarisation beyond it. The motion and its forces are only those within the cell. By the forces that set off that motion, the phonons' mean energy is 63 meV, and so the Huang–Rhys factor is 28. That makes the band 0.78 eV wide at half its height in the cold, and 0.85 eV at 300 K. The two states' parabolas cross 1.8 eV up, which is the classical barrier to capture without light. Any error in HSE06's gap passes into these energies. Stiff modes rule the phonons' mean energy, so the Huang–Rhys factor is a lower bound. The hole is taken from its band's edge, though by this method it first traps itself in this crystal, by 1.47 eV, which would lower the zero-phonon line by as much. In our tests in GaN, this method's emission peaks were 0.15 to 0.9 eV too low.", "F₂ is taken as no richer than at 1000 K and 1 bar, and all else is at 0 K. With the Fermi level less than 4.18 eV above the valence-band top its energy is below zero, so it would form until it had pushed the Fermi level back.", "The charge 0 is stable by only 0.02 eV, which is within this method's error, so it may not be stable at all. Only the nearest neighbours are listed, so longer bonds may be left out. HSE06 often makes so wide a gap too narrow, by a few tenths of an eV or, in the widest, by over 2 eV, so levels may lie further from one edge or both than is given, and one just inside the true gap may be missed. The edges' error also passes into the formation energies of charged states, and of those with a shallow or localised carrier."]}, "run_times": {"this_property": ["Our DFT code, r²SCAN single point (8 atoms, 98 k-points): 4 s on 4 vCPUs (AMD EPYC 9R45).", "Our DFT code, HSE06 single point with band energies (8 atoms, 50 k-points, bands at 1 k-point): 19 s on 16 vCPUs (AMD EPYC).", "Our DFT code, r²SCAN single point with band energies (8 atoms, 196 k-points, bands at 4 k-points): 7 s on 4 vCPUs (Intel Xeon).", "Our DFT code, r²SCAN DFPT Γ-point phonons, permittivity and Born charges with their ground state (8 atoms, 98 k-points, further k-points of its own for the field's response): 18 s on 16 vCPUs (AMD EPYC).", "pydefect, finite-size charge corrections, 11 runs: 2 to 3 s each on 4 vCPUs (AMD EPYC), summing to 30 s.", "Our DFT code, r²SCAN single point, 4 runs (48 atoms, 1 k-point): from 16 s (charged cell) to 29 s on 4 vCPUs (Intel Xeon), summing to 89 s.", "Its runs, timed or not, include those on the perfect crystal, and any on an element, but not those behind its hull of competing phases."]}}